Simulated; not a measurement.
{"formula": "SrMgI4", "space_group": "P2/m", "property": "band gap", "method": {"name": "HSE06, without phonons or spin–orbit coupling, but for the values that name the coupling", "program": "dft", "known_error": "In our tests on 150 semiconductors to which it gave 1 to 4 eV, HSE06 missed the measured gap by 0.3 eV on average, and was up to about 1 eV too narrow in ionic ones."}, "notes": ["The change that spin–orbit coupling makes to the gap is from HSE06 made self-consistent with it.", "In our tests on 16 gaps under 4 eV, HSE06 with the coupling was 0.2 eV narrower than measured on average, and it can be 1 eV narrower in an ionic crystal."], "structure": {"cell": {"a": 6.925, "b": 4.386, "c": 7.836, "beta": 88.97}, "sites": [["Sr", "1a", 0, 0, 0], ["Mg", "1f", 0, 0.5, 0.5], ["I", "2m", 0.2406, 0, 0.6407], ["I", "2n", 0.2608, 0.5, 0.1951]], "relaxed_in": "r²SCAN+rVV10", "starting_structure": "a calculated one, made by putting other elements into a structure from the Materials Project or the Crystallography Open Database and relaxing it with the learned potential PET-OMat"}, "values": {"band_gap_eV": 3.97, "gap_type": "direct", "valence_top_at": "Γ", "conduction_bottom_at": "Γ", "least_direct_gap_eV": 3.97, "band_gap_with_spin_orbit_eV": 3.66, "least_direct_gap_with_spin_orbit_eV": 3.66}, "ground_state": {"method": "r²SCAN+rVV10", "program": "dft", "energy_above_hull_meV_per_atom": 40, "band_gap_eV": 3.57, "band_gap_with_spin_orbit_eV": 3.29, "magnetic_order": "none"}, "run_times": {"this_property": ["HSE06 single point with band energies (6 atoms, 45 k-points, bands at 6 k-points): 13 s on 16 vCPUs (Intel Xeon).", "HSE06 single point (6 atoms, 18 k-points): 3 s on 16 vCPUs (AMD EPYC).", "HSE06+SOC single point (6 atoms, 18 k-points): 37 s on 16 vCPUs (Intel Xeon).", "Together these used 14 vCPU-minutes."]}}